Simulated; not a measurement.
{"formula": "Bi2Se3", "space_group": "R-3m", "property": "relaxed structure and ground state", "method": {"name": "r²SCAN+D3", "program": "dft", "in_general": "The crystal is relaxed with density functional theory in a plane-wave PAW code, using r²SCAN+D3, with spin. That is r²SCAN, a meta-GGA functional, with the D3(BJ) correction for dispersion forces. DFT starts from a learned potential's guess (PET-MAD or PET-OMat) where that lies near the starting structure, and from the starting structure too where the guess goes far. A few collinear magnetic orders are tried wherever a moment survives, and the relaxation keeps the starting symmetry unless such an order lowers it. All this is at 0 K, for perfectly ordered crystals, without zero-point energy, spin–orbit coupling or a Hubbard U. D3 adds an attraction between pairs of atoms, whose strength goes by their elements and their numbers of neighbours. It is used with Becke–Johnson damping and without its three-body term. D4 has one, but its pair terms differ too, since they depend on charges and have other fitted numbers. In the binding between layers, chains or molecules, that difference outweighed the triples in about half of 38 crystals that we compared. For some elements the pairs' strength can change abruptly with the number of neighbours, which put steps of up to 75 meV per atom in the energies of their measured crystals as we scaled the cells. Such steps turned up with Cr, Mn, Fe, Co, Ni, Ge, Mo, Tc, Ru, Pd, In, Sn, W, Re, Tl and Pb, though seldom with some of them.", "caveats": ["Spin–orbit coupling, which is left out, may narrow or close this gap. In our tests on 266 insulators with bismuth, pooled over methods from PBE and r²SCAN to hybrids and G₀W₀, it took 0.45 eV off the gap in the median, and up to 1.7."]}, "values": {"volume_Å3_per_atom": 29.08, "density_g_per_cm3": 7.48, "formation_energy_eV_per_atom": -0.441, "band_gap_eV": 0.65, "least_direct_gap_eV": 0.65, "magnetic_order": "none"}, "structure": {"cell": {"a": 4.142, "c": 29.353}, "sites": [["Bi", "6c", 0, 0, 0.3992], ["Se", "3a", 0, 0, 0], ["Se", "6c", 0, 0, 0.2147]], "relaxed_in": "r²SCAN+D3", "starting_structure": "a measured one from the Crystallography Open Database", "before_relaxation": {"space_group": "R-3m", "cell": {"a": 4.143, "c": 28.636}, "sites": [["Bi", "6c", 0, 0, 0.4008], ["Se", "3a", 0, 0, 0], ["Se", "6c", 0, 0, 0.2117]]}}, "measured": ["Measured at an unlisted temperature: a = 4.143 Å and c = 28.636 Å (Nakajima, Journal of Physics and Chemistry of Solids, 1963; COD 9011965). The relaxed volume is 2.5% larger. In the measured cell, the relaxed fractional coordinates put every atom within 0.09 Å of its measured place."], "notes_on_the_results": {"notes": ["Relaxed Bi₂Se₃: space group R-3m, 5 atoms in the primitive cell, 29.08 Å³ per atom, 7.48 g/cm³", "Neighbours: Bi has 6 Se (3 at 2.85 and 3 at 3.08 Å) [BiSe₆ octahedron, angles 85 to 93°]. Se1 has 6 Bi at 3.08 Å. Se2 has 3 Bi at 2.85 Å.", "The strongest bonds, judged by their lengths, form layers, and the shortest contact between those is Se–Se at 3.70 Å.", "Formation energy: −0.441 eV per atom, from rhombohedral Bi (space group R-3m) and trigonal Se (space group P3_121).", "Magnetism: no moments survive from a start with parallel spins.", "Band gap (r²SCAN+D3): 0.65 eV, direct, at Γ. Spin–orbit coupling, which is left out, may narrow or close this gap. In our tests on 266 insulators with bismuth, pooled over methods from PBE and r²SCAN to hybrids and G₀W₀, it took 0.45 eV off the gap in the median, and up to 1.7."]}, "run_times": {"this_calculation": ["r²SCAN+D3 single point (5 atoms, 100 k-points, spin-polarised): 11 s on 4 vCPUs (Intel Xeon).", "r²SCAN+D3 relaxation, 2 runs (5 atoms): 64 s (121 k-points, 8 steps) and 1.9 min (338 k-points, 7 steps) on 4 vCPUs (Intel Xeon).", "r²SCAN+D3 single point with band energies, 2 runs (5 atoms, 200 k-points): 7 s (bands at 7 k-points) and 28 s (bands at 104 k-points) on 4 vCPUs (Intel Xeon).", "s-dftd3, D3 dispersion energies at several volumes (5 atoms): 1 s on 4 vCPUs (AMD EPYC).", "Together these used 15 vCPU-minutes."]}}